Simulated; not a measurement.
{"formula": "V4SnC2P", "space_group": "P-6m2", "property": "magnetic moments under pressure", "method": {"name": "r²SCAN, from cells of slightly less and more volume with the shape and atoms relaxed, at 0 K", "program": "dft", "known_error": "In our tests of r²SCAN on three strongly magnetic metals, the net moment's fall with pressure was within 12% of the measured one in two of them, but three times too small in YFe₂, and in 29 crystals whose d ln m/d ln V was 1 or more, another meta-GGA found no magnetic order in half, and typically differed by a factor of two in the rest."}, "notes": ["The values leave out spin–orbit coupling.", "The remaining notes are on the crystal's structure and ground state.", "r²SCAN puts grey tin, the reference for Sn, about 0.1 eV per atom too far below white tin, the metal (against the real difference in Mehl et al., arXiv:2010.07168). So a metal's formation energy can be about 0.1 eV too high for each Sn atom, as our fit to measured intermetallics also finds, with a wide scatter. That changes its energy above the hull only where elemental Sn is a competing phase.", "r²SCAN can give a metal moments that are too large, or that the real one lacks, and can choose the wrong order."], "caution": "The crystal's structure or ground state is in some doubt; see the notes after the results.", "values": {"log_moment_slope_with_log_volume": 5.92, "hydrostatic_bulk_modulus_GPa": 182}, "structure": {"cell": {"a": 3.069, "c": 11.993}, "sites": [["V", "2g", 0, 0, 0.3645], ["V", "2h", "1/3", "2/3", 0.189], ["Sn", "1a", 0, 0, 0], ["C", "2i", "2/3", "1/3", 0.2718], ["P", "1d", "1/3", "2/3", 0.5]], "relaxed_in": "r²SCAN", "starting_structure": "a calculated one from the Open Quantum Materials Database"}, "ground_state": {"method": "r²SCAN", "program": "dft", "energy_above_hull_meV_per_atom": 73, "magnetic_order": "antiferromagnetic"}, "notes_on_the_results": {"notes": ["With 2% less and more volume (steps of 0.02 in ln V), and the shape and atoms relaxed, in the same magnetic order, the pressure changes by +3.80 and −3.48 GPa, which is a bulk modulus of 182 GPa. Each 1% of volume changes a by 0.35% and c by 0.31%.", "The integral of the spin density's size, which is 0.23 μB per atom, changes by −12.26% when squeezed and by +11.43% when stretched, so d ln m/d ln V is 5.92.", "The remaining notes are on the crystal's structure and ground state.", "In its magnetic order, a distortion shifts atoms by up to 0.01 Å, which is averaged out in the structure that is given."]}, "run_times": {"this_property": ["r²SCAN relaxation in a fixed cell, 6 runs (16 atoms, 432 k-points, spin-polarised): from 64 s (2 steps) to 1.7 min (4 steps) on 16 vCPUs (Intel Xeon), summing to 8.3 min."]}}